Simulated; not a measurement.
{"formula": "UIr2Zn20", "space_group": "Fd-3m", "property": "Mössbauer parameters", "of": {"nucleus": "193Ir"}, "method": {"name": "r²SCAN", "program": "dft", "known_error": "These runs use the DFT code's usual PAW data, as the ground state did."}, "notes": ["The hyperfine field rests on the calculated magnetic order, leaves out its orbital and dipolar parts, which can be as large, and isn't given as a value. It has hardly been tested at this nucleus, and may be several times off.", "Spin–orbit coupling is left out, which can move the gradients at and beside U and Ir. In our tests it moved some heavy elements' by next to nothing, and Bi's in Bi₂Se₃ by over half.", "The gradients are those of the magnetic state, whose order, uneven filling of the orbitals or slight distortion can give a site a gradient or an asymmetry that the structure's symmetry forbids.", "A range runs over a site's atoms, which the magnetic state makes differ.", "The remaining notes are on the crystal's structure and ground state.", "A partly filled 5f shell has several states in r²SCAN, and a calculation can end in one that is up to 0.1 eV per atom above the lowest, with another gap and another ranking of the magnetic orders. In our tests, r²SCAN's volumes for metals with moments on uranium ran from 4% too small to 7% too large.", "DFT can miss strong correlation in the 5f bands of uranium, so the real states at the Fermi level may be quite different.", "r²SCAN can give a metal moments that are too large, or that the real one lacks, and can choose the wrong order."], "caution": "The crystal's structure or ground state is in some doubt; see the notes after the results.", "values": {"sites": {"Ir": {"isomer_shift_mm_per_s": -0.58, "quadrupole_splitting_mm_per_s": {"from": -2.47, "to": -2.34}, "Vzz_1e21_V_per_m2": {"from": -16.0, "to": -15.2}, "asymmetry": {"from": 0.0, "to": 0.06}, "Vzz_axis": "along ⟨111⟩", "contact_hyperfine_field_T": null}}}, "structure": {"origin_choice": 2, "cell": {"a": 14.102}, "sites": [["U", "8a", 0.125, 0.125, 0.125], ["Ir", "16d", 0.5, 0.5, 0.5], ["Zn", "16c", 0, 0, 0], ["Zn", "48f", 0.4864, 0.125, 0.125], ["Zn", "96g", 0.06, 0.06, 0.3234]], "relaxed_in": "r²SCAN", "starting_structure": "a calculated one from the Materials Project"}, "ground_state": {"method": "r²SCAN", "program": "dft", "energy_above_hull_meV_per_atom": 0, "magnetic_order": "ferromagnetic", "kind_of_order_is_decided_in_this_method": false}, "notes_on_the_results": {"notes": ["The parameters are for atoms at rest. Velocities are for the γ ray of 73 keV. The splitting has the sign of eQVzz, for the ground level's tabulated quadrupole moment Q of +751 mb (Stone, IAEA, INDC(NDS)-0833, 2021).", "At Ir the calculation gives a contact hyperfine field of −8.0 to −6.1 T, counted as positive along the crystal's net spin moment.", "The isomer shift is against Ir metal, from the density at the nucleus by a straight line that is fitted to the measured shifts of 7 sites. So few sites make the known error itself unsure, and five of them are complex ions, which we calculated in salts of our own choice.", "The remaining notes are on the crystal's structure and ground state.", "The ground state's moments on uranium are the spins alone, without the orbital moments that spin–orbit coupling brings. The real moments on uranium, and their order, may be quite different, and in many such metals they vanish.", "The magnetic order is undecided, since the lowest states are too close to rank with confidence.", "A distortion to a lower symmetry shifts atoms by up to 0.04 Å, which is averaged out in the structure that is given."]}, "run_times": {"this_property": ["r²SCAN single point with electric field gradients (92 atoms, 108 k-points, spin-polarised): 11 min on 16 vCPUs (Intel Xeon).", "r²SCAN single point with electric field gradients on a coarser k-mesh as a check (92 atoms, 49 k-points, spin-polarised): 4.0 min on 16 vCPUs (Intel Xeon).", "Together these used 3.9 vCPU-hours."]}}